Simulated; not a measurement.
{"formula": "Sr2RuCuN", "space_group": "P4/mmm", "property": "Bader charges", "method": {"name": "r²SCAN, with Bader's analysis of the density", "program": "our DFT code", "known_error": "In our tests on over 100 crystals, our DFT code's and VASP's mean charges of an element differed by 0.01 e in the median, and by about 0.3 e at most, in perchlorates, where our DFT code's match a calculation with all the electrons."}, "notes": ["A Bader charge is not an oxidation state: in a salt it's usually smaller, and in an alloy it also counts how the atoms share the space.", "Our own script averages the atoms' charges, and gives any maximum of the density on a bond between two like atoms of a non-metal or metalloid to those atoms.", "Electrons between the atoms, as in an electride, count as an atom's unless the density has a maximum there."], "values": {"mean_charges_e": {"Sr": 1.35, "Ru": -0.33, "Cu": -0.95, "N": -1.42}, "mean_basin_volumes_Å3": {"Sr": 19.1, "Ru": 26.9, "Cu": 30.1, "N": 13.1}}, "structure": {"cell": {"a": 5.358, "c": 3.773}, "sites": [["Sr", "2e", 0, 0.5, 0.5], ["Ru", "1a", 0, 0, 0], ["Cu", "1c", 0.5, 0.5, 0], ["N", "1b", 0, 0, 0.5]], "relaxed_in": "r²SCAN", "starting_structure": "a calculated one from the Alexandria database"}, "ground_state": {"method": "r²SCAN", "program": "our DFT code", "energy_above_hull_meV_per_atom": 127, "magnetic_order": "none"}, "run_times": {"this_property": ["Our DFT code, r²SCAN single point with Bader charges (5 atoms, 784 k-points): 12 s on 4 vCPUs (AMD EPYC)."]}}